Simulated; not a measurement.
{"formula": "GdBiO3", "space_group": "R-3", "property": "phonon spectrum", "method": {"name": "harmonic phonons by finite displacements in r²SCAN", "program": "The DFT code for the forces and phonopy 4.13 for the interpolation, with our own scripts for the force constants and sums", "known_error": "In our tests of r²SCAN on magnetic insulators, mostly with a U, the highest optical frequency at Γ, without any longitudinal shift, was typically 1% from the measured one and at worst 35% (17 crystals), and the entropy, which lacks the spins' part, up to 22% too low (4)."}, "notes": ["The force constants are from frozen waves at 4 distinct wavevectors, on a superlattice that is at least 12 Å across.", "The LO–TO splitting is from Born charges and ε∞ found by perturbation theory with PBEsol, on the crystal as relaxed in PBEsol, so the longitudinal modes and the highest frequency are less sure than the rest.", "The optical frequencies at Γ are without the shift of the longitudinal modes.", "The sums over the modes are given whether or not the crystal survives to each temperature, and leave out anharmonicity, thermal expansion and the spins' part.", "An instability between the calculated wavevectors could be missed, as could a weak one to a uniform strain.", "The Debye temperature is that of a Debye spectrum with the same mean frequency, and can lie far from the usual one, which rests on the sound waves.", "The dispersion's lines are in the reciprocal axes of the conventional cell, and run from Γ up to the wave that doubles the primitive cell. A point with * is interpolated, which is least sure for the lowest branches, and can make a real mode imaginary. At ζ = 0 the longitudinal modes have their shift for that direction.", "Wavevectors q are in the reciprocal axes of the conventional cell.", "The vibrations are calculated without spin–orbit coupling, which can shift them with such heavy atoms.", "The remaining notes are on the crystal's structure and ground state.", "With spin–orbit coupling a gap in r²SCAN is usually too narrow, so it needn't be nearer the real one than the gap without.", "r²SCAN can choose the wrong magnetic order, or give one to a crystal that really has none."], "values": {"has_imaginary_modes": false, "highest_frequency_cm-1": 598, "optical_frequencies_at_gamma_cm-1": [102, 102, 104, 104, 105, 146, 167, 167, 181, 204, 223, 223, 239, 261, 261, 312, 312, 316, 316, 318, 408, 416, 416, 437, 437, 551, 567], "highest_longitudinal_frequency_at_gamma_cm-1": 598, "frequencies_at_zone_boundary_cm-1": {"q = (0, 1/2, 1)": [50, 62, 69, 69, 80, 92, 93, 103, 128, 158, 166, 171, 183, 192, 214, 235, 245, 275, 280, 282, 346, 358, 379, 388, 419, 437, 518, 523, 538, 556], "q = (0, 0, 3/2)": [51, 51, 57, 60, 84, 84, 114, 114, 148, 170, 172, 172, 214, 218, 218, 223, 223, 261, 312, 312, 342, 342, 414, 414, 426, 439, 439, 476, 566, 592], "q = (1/2, 0, 1/2)": [52, 53, 63, 63, 79, 95, 115, 133, 139, 160, 166, 166, 176, 194, 219, 240, 259, 264, 275, 316, 346, 357, 365, 395, 414, 442, 502, 522, 554, 577]}, "dispersion_cm-1": {"(ζ, 0, 0)": {"ζ = 0": [0, 0, 0, 102, 104, 104, 105, 118, 146, 167, 167, 181, 204, 223, 239, 261, 261, 305, 312, 316, 316, 318, 356, 408, 416, 437, 437, 547, 551, 567], "ζ = 3/4*": [46, 52, 61, 77, 86, 88, 95, 121, 153, 161, 166, 179, 198, 208, 221, 228, 235, 264, 298, 321, 338, 355, 360, 398, 422, 449, 479, 497, 559, 580], "ζ = 3/2": [50, 62, 69, 69, 80, 92, 93, 103, 128, 158, 166, 171, 183, 192, 214, 235, 245, 275, 280, 282, 346, 358, 379, 388, 419, 437, 518, 523, 538, 556]}, "(ζ, ζ, 0)": {"ζ = 0": [0, 0, 0, 102, 104, 104, 105, 118, 146, 167, 167, 181, 204, 223, 239, 261, 261, 305, 312, 316, 316, 318, 356, 408, 416, 437, 437, 547, 551, 567], "ζ = 1/3*": [50, 58, 61, 77, 84, 97, 99, 117, 126, 159, 165, 174, 186, 194, 223, 242, 257, 263, 284, 298, 327, 365, 381, 381, 402, 432, 520, 534, 547, 558], "ζ = 1/2": [50, 62, 69, 69, 80, 92, 93, 103, 128, 158, 166, 171, 183, 192, 214, 235, 245, 275, 280, 282, 346, 358, 379, 388, 419, 437, 518, 523, 538, 556]}, "(0, 0, ζ)": {"ζ = 0": [0, 0, 0, 102, 102, 104, 104, 105, 146, 167, 167, 183, 204, 223, 223, 261, 261, 299, 312, 312, 316, 316, 408, 416, 416, 437, 437, 460, 551, 598], "ζ = 3/4*": [36, 36, 46, 91, 92, 92, 110, 110, 143, 171, 171, 173, 210, 210, 210, 253, 253, 282, 305, 305, 335, 335, 408, 408, 414, 445, 445, 469, 560, 595], "ζ = 3/2": [51, 51, 57, 60, 84, 84, 114, 114, 148, 170, 172, 172, 214, 218, 218, 223, 223, 261, 312, 312, 342, 342, 414, 414, 426, 439, 439, 476, 566, 592]}}, "density_of_states": {"bin_width_cm-1": 40, "percent_of_modes": [1, 12, 12, 7, 12, 7, 8, 6, 7, 6, 6, 2, 3, 6, 3]}, "mean_frequency_cm-1": 256, "mean_frequency_by_element_cm-1": {"Gd": 135, "Bi": 106, "O": 346}, "debye_temperature_of_the_mean_frequency_K": 491, "widest_gap_cm-1": 0, "zero_point_energy_meV_per_atom": 47.6, "vibrational_free_energy_meV_per_atom": {"50 K": 47, "100 K": 44, "200 K": 29, "298 K": 5, "600 K": -108, "1000 K": -316}, "vibrational_entropy_J_per_K_mol_atoms": {"50 K": 3.2, "100 K": 9.0, "200 K": 19.4, "298 K": 27.4, "600 K": 43.4, "1000 K": 55.8}, "isochoric_heat_capacity_J_per_K_mol_atoms": {"50 K": 5.5, "100 K": 11.5, "200 K": 18.4, "298 K": 21.4, "600 K": 23.9, "1000 K": 24.6}, "isochoric_specific_heat_at_298_K_J_per_g_K": 0.258, "mean_on_site_force_constant_N_per_m": {"Gd": 214, "Bi": 199, "O": 129}, "rms_displacement_along_one_axis_at_298_K_Å": {"Gd": 0.08, "Bi": 0.088, "O": 0.104}, "rms_displacement_along_one_axis_at_0_K_Å": {"Gd": 0.032, "Bi": 0.032, "O": 0.062}, "rms_displacement_by_axis_at_298_K_Å": {"Gd": {"c": 0.093, "perpendicular to c": 0.073}, "Bi": {"c": 0.093, "perpendicular to c": 0.086}, "O": {"c": 0.109, "perpendicular to c": 0.101}}}, "structure": {"cell": {"a": 6.103, "c": 14.778}, "sites": [["Gd", "6c", 0, 0, 0.1365], ["Bi", "6c", 0, 0, 0.3562], ["O", "18f", 0.0405, 0.2867, 0.7454]], "relaxed_in": "r²SCAN", "starting_structure": "a calculated one from the Alexandria database"}, "ground_state": {"method": "r²SCAN", "program": "dft", "energy_above_hull_meV_per_atom": 81, "magnetic_order": "antiferromagnetic"}, "notes_on_the_results": {"notes": ["The zone's boundary is listed only where a wave doubles the cell. The softest mode there has 79% of its kinetic energy on Bi and 13% on Gd. Bi moves furthest.", "The spectrum has no gap wider than 6 cm⁻¹.", "The forces are those of its calculated antiferromagnetic order at 0 K.", "The remaining notes are on the crystal's structure and ground state.", "Without spin–orbit coupling, a wide gap in r²SCAN of an oxide of Bi is typically within about 10% of the measured edge of absorption."]}, "run_times": {"this_property": ["r²SCAN single point (10 atoms, 128 k-points, spin-polarised): 29 s on 4 vCPUs (AMD EPYC).", "r²SCAN single point, 47 runs (spin-polarised): from 13 s (10 atoms, 128 k-points) to 43 s (20 atoms, 64 k-points) on 16 vCPUs (AMD EPYC), summing to 24 min.", "PBEsol single point, 2 runs (10 atoms, spin-polarised): 10 s (4×4×4 k-mesh) and 21 s (6×6×6 k-mesh) on 4 vCPUs (AMD EPYC).", "PBEsol relaxation (10 atoms, 4×4×4 k-mesh, spin-polarised, 8 steps): 22 s on 4 vCPUs (AMD EPYC).", "PBEsol single point with band energies (10 atoms, 6×6×6 k-mesh, bands at 80 k-points, spin-polarised): 11 s on 16 vCPUs (AMD EPYC).", "PBEsol single point with band energies (10 atoms, 6×6×6 k-mesh, bands at 12 k-points, spin-polarised): 22 s on 4 vCPUs (AMD EPYC).", "PBEsol DFPT permittivity and Born charges with their ground state (10 atoms, 98 k-points, further k-points of its own for the field's response, spin-polarised): 23 s on 16 vCPUs (AMD EPYC).", "phonopy, phonon spectrum and thermal properties from given force constants (10 atoms): 5 s on 4 vCPUs (AMD EPYC).", "phonopy, phonon density of states from given force constants (10 atoms): 3 s on 4 vCPUs (AMD EPYC).", "phonopy, phonon dispersion from given force constants (10 atoms): 2 s on 4 vCPUs (AMD EPYC).", "Together these used 6.7 vCPU-hours."]}}